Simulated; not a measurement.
{"series": "Interstitial O, in a stack of amorphous Al₂O₃ between W(110) electrodes, by its depth", "what_changes": "its depth", "about": "These values are gathered from the members' own records, and the series may have further members that aren't given here. A pair of members is compared in the methods that have both. The methods disagree on it if two put it in opposite orders, each by more than any stated margin, and it's otherwise too close to tell if one is within that margin. Signs are counted likewise. A percentage is null where the mean size is within the margin. Agreement between methods doesn't show that they're right.", "quantities": [{"quantity": "the formation energy at the electrode's Fermi level, with atoms from their elements, in eV", "methods_and_checks": ["Plane-wave PAW DFT, with waves that fade out about a cutoff of 510 eV and end at 561, a shifted 2×2×1 k-mesh and 0.2 eV of Gaussian smearing, extrapolated to none. The meta-GGA r²SCAN relaxed all the atoms, and so did the screened hybrid HSE06 for a defect that was put over 3.5 Å into the oxide. The other values, with the meta-GGA LAK's and the GGA PBEsol's, are single points on r²SCAN's structures. Each functional's last run had a search for lower electronic states, and a free spin unless a note says otherwise. A hybrid gives the oxide the widest gap of these, and is the least suited to the metal. Against 10 measured barriers for electrons, in stacks with stoichiometric interfaces, HSE06 was 1.34 eV off on average (42% of their size), mostly too low. That failed our check, as it did no better between like cases than predicting no change. Against 8 measured barriers for electrons, in stacks with oxidised interfaces, HSE06 was 0.80 eV off on average (25% of their size), mostly too low. That failed our check, as it did no better between like cases than predicting no change. A defect's shift of the barrier had the measured sign in 9 of 9 cases in HSE06, as a median over sites, though 7 of those medians were under 0.1 eV. No formation energy or size of a shift was checked. The members also differ in their sites' own bonding. The cell is neutral, so any charge on the defect comes from the electrodes, whose Fermi level sets it. Every value is for this cell's 8.8 × 10¹³ defects per cm², with no correction to a lone defect. Inside the oxide that density favours smaller charges, lowers a positive defect's levels and raises a negative one's. No value has vibrations or temperature. "], "members": [{"member": "3.5 Å inside the electrode from interface 1", "HSE06": 0.71, "LAK": 0.74, "r²SCAN": 0.31, "PBEsol": 0.08}, {"member": "2.2 Å from the electrode's outer plane at interface 1", "note": "The barrier's shift is this form's, and not the defect's in general. In r²SCAN another form, in which no atom has left its site, is 0.20 eV higher, and at this cell's density shifts it by +0.01 eV instead of +0.45. ", "HSE06": -4.66, "LAK": -4.94, "r²SCAN": -5.01, "PBEsol": -4.58}, {"member": "1.5 Å from the electrode's outer plane at interface 2", "HSE06": -4.08, "LAK": -4.19, "r²SCAN": -4.34, "PBEsol": -4.31}], "agreement": {"margin": 0.05, "all methods": {"on_each_member's_sign": {"agree": 3, "disagree": 0}, "on_each_pair's_order": {"agree": 3, "disagree": 0}}, "LAK against HSE06": {"on_each_member's_sign": {"agree": 3, "disagree": 0}, "on_each_pair's_order": {"agree": 3, "disagree": 0}, "mean_difference": -0.12, "mean_absolute_difference_as_percent_of_the_mean_size": 4.4, "mean_absolute_difference_in_changes_between_members_as_percent_of_their_mean_size": 5.8}, "r²SCAN against HSE06": {"on_each_member's_sign": {"agree": 3, "disagree": 0}, "on_each_pair's_order": {"agree": 3, "disagree": 0}, "mean_difference": -0.337, "mean_absolute_difference_as_percent_of_the_mean_size": 10.7, "mean_absolute_difference_in_changes_between_members_as_percent_of_their_mean_size": 2.6}, "PBEsol against HSE06": {"on_each_member's_sign": {"agree": 3, "disagree": 0}, "on_each_pair's_order": {"agree": 3, "disagree": 0}, "mean_difference": -0.26, "mean_absolute_difference_as_percent_of_the_mean_size": 9.9, "mean_absolute_difference_in_changes_between_members_as_percent_of_their_mean_size": 13.2}}}, {"quantity": "the shift of the electron barrier at the nearer interface, in eV", "methods_and_checks": ["Plane-wave PAW DFT, with waves that fade out about a cutoff of 510 eV and end at 561, a shifted 2×2×1 k-mesh and 0.2 eV of Gaussian smearing, extrapolated to none. The meta-GGA r²SCAN relaxed all the atoms, and so did the screened hybrid HSE06 for a defect that was put over 3.5 Å into the oxide. The other values, with the meta-GGA LAK's and the GGA PBEsol's, are single points on r²SCAN's structures. Each functional's last run had a search for lower electronic states, and a free spin unless a note says otherwise. A hybrid gives the oxide the widest gap of these, and is the least suited to the metal. Against 10 measured barriers for electrons, in stacks with stoichiometric interfaces, HSE06 was 1.34 eV off on average (42% of their size), mostly too low. That failed our check, as it did no better between like cases than predicting no change. Against 8 measured barriers for electrons, in stacks with oxidised interfaces, HSE06 was 0.80 eV off on average (25% of their size), mostly too low. That failed our check, as it did no better between like cases than predicting no change. A defect's shift of the barrier had the measured sign in 9 of 9 cases in HSE06, as a median over sites, though 7 of those medians were under 0.1 eV. No formation energy or size of a shift was checked. The members also differ in their sites' own bonding. The cell is neutral, so any charge on the defect comes from the electrodes, whose Fermi level sets it. Every value is for this cell's 8.8 × 10¹³ defects per cm², with no correction to a lone defect. Inside the oxide that density favours smaller charges, lowers a positive defect's levels and raises a negative one's. No value has vibrations or temperature. "], "members": [{"member": "3.5 Å inside the electrode from interface 1", "HSE06": -0.02, "LAK": -0.02, "r²SCAN": -0.01, "PBEsol": -0.01}, {"member": "2.2 Å from the electrode's outer plane at interface 1", "note": "The barrier's shift is this form's, and not the defect's in general. In r²SCAN another form, in which no atom has left its site, is 0.20 eV higher, and at this cell's density shifts it by +0.01 eV instead of +0.45. "}, {"member": "1.5 Å from the electrode's outer plane at interface 2", "HSE06": 0.18, "LAK": 0.18, "r²SCAN": 0.18, "PBEsol": 0.16}]}]}